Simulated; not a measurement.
{"formula": "CaPt2GaGe", "space_group": "P4/nmm", "property": "orbital make-up of the electronic states", "method": {"name": "r²SCAN, with Löwdin's projections of the states", "program": "our DFT code", "known_error": "In our tests on 61 crystals, our DFT code and VASP agreed within 0.05 eV on a centre and 1 point on a share nine times in ten, but another choice of orbitals often changes a share by 10 to 60% of itself, and typically moves a centre by 0.1 eV, or by 0.3 for an early metal's d and 0.7 for a metal's p."}, "notes": ["Our DFT code projects the states on free atoms' orbitals, made orthogonal by Löwdin's method, and our own script averages over energy, so counts and shares are approximate.", "A shell's centre is the mean energy of the middle 80% of its filled states, over all its element's atoms, and its marks are the means around their 10% and 90% points. Its count includes its share of the bonds, so a formally empty shell has one too.", "Energies are from the Fermi level, and states are counted down to −12 eV, or −17 for Ga 4s, Ga 4p, Ge 4s and Ge 4p. A shell may have gaps between its marks, so its centre is a mean and needn't be a level. Weight in a distant band can pull a mark far out, and the centre too.", "Densities of states are of both spins, and are converged to about 5%, except beside narrow peaks and in dips. Those at the Fermi level are averaged over about 0.1 eV, so beside a steep edge they take in its tail.", "The rest of the states lies in shells that aren't named, such as most elements' outer s, or in no orbital, as between the atoms. Most metals' empty p shells aren't projected on, so their neighbours' counts and shares take in part of that weight.", "The empty d shell of Ca is projected on for the shares, and not for the counts.", "The d shell of Ca is wide enough to take in part of the neighbours' states, so its weight at the Fermi level can be too high.", "These states are calculated without spin–orbit coupling, which would split Pt 5d."], "structure": {"origin_choice": 2, "cell": {"a": 4.22, "c": 10.488}, "sites": [["Ca", "2c", 0.25, 0.25, 0.254], ["Pt", "2a", 0.75, 0.25, 0], ["Pt", "2c", 0.25, 0.25, 0.6289], ["Ga", "2c", 0.25, 0.25, 0.8658], ["Ge", "2b", 0.75, 0.25, 0.5]], "relaxed_in": "r²SCAN", "starting_structure": "a calculated one from the Open Quantum Materials Database"}, "values": {"filled_shells": {"Pt 5d": {"electrons_per_atom": 9.0, "centre_eV": -3.88, "lower_mark_eV": -5.7, "upper_mark_eV": -2.2}, "Ga 4s": {"electrons_per_atom": 1.4, "centre_eV": -6.93, "lower_mark_eV": -9.0, "upper_mark_eV": -1.5}, "Ga 4p": {"electrons_per_atom": 2.4, "centre_eV": -3.49, "lower_mark_eV": -6.1, "upper_mark_eV": -0.6}, "Ge 4s": {"electrons_per_atom": 1.5, "centre_eV": -9.14, "lower_mark_eV": -11.8, "upper_mark_eV": -2.3}, "Ge 4p": {"electrons_per_atom": 2.9, "centre_eV": -4.05, "lower_mark_eV": -8.0, "upper_mark_eV": -0.6}}, "states_at_the_fermi_level_per_eV_per_atom": 0.41, "mean_states_per_eV_per_atom_in_ranges_from_the_fermi_level": {"−1.5 to 0 eV": 0.38, "−0.3 to 0 eV": 0.37, "0 to 0.3 eV": 0.45, "0 to 1.5 eV": 0.43}, "shares_at_the_fermi_level_percent": {"Pt 5d": 25, "Ge 4p": 20, "Ga 4p": 20, "Ca 3d": 19, "Ga 4s": 4, "Ge 4s": 3, "the rest": 9}, "states_at_the_fermi_level_per_eV_per_atom_of_its_element": {"Ca 3d": 0.38, "Pt 5d": 0.26, "Ga 4s": 0.072, "Ga 4p": 0.4, "Ge 4s": 0.061, "Ge 4p": 0.41}}, "ground_state": {"method": "r²SCAN", "program": "our DFT code", "energy_above_hull_meV_per_atom": 32, "magnetic_order": "none"}, "notes_on_the_results": {"notes": ["Within 1.5 eV of the Fermi level the density of states, per eV and atom and averaged over about 0.1 eV, is highest (0.48) at +1.05 eV. Within 1.5 eV of the Fermi level it is lowest (0.32) at −0.60 eV.", "The remaining notes are on the crystal's structure and ground state.", "The crystal lies 32 meV per atom above another structure of this formula, one from OQMD in space group P4/nmm too but with its atoms arranged differently."]}, "run_times": {"this_property": ["Our DFT code, r²SCAN single point with density of states, 2 runs (10 atoms, 324 k-points, 1,792-point k-mesh for the density of states): 11 to 21 s each on 16 vCPUs.", "Of these, the runs added for the analysis of the shells (methods run: r²SCAN) used 2.9 vCPU-minutes.", "Of these, the runs added for the analysis of the Fermi level (methods run: r²SCAN) used 5.6 vCPU-minutes.", "A calculation may also rest on runs that weren't added for it."]}}